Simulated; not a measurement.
{"formula": "LiAcBe2H8", "space_group": "P-3", "property": "band gap under pressure", "method": {"name": "r²SCAN, from cells of slightly less and more volume with the shape and atoms relaxed, at 0 K", "program": "dft", "known_error": "In our tests of r²SCAN on nine mostly stiff crystals without moments, the gap's dE/d ln V was on average 1.0 eV from the measured one and its dE/dP 7 meV per GPa, though a soft crystal's error per GPa can be many times that."}, "notes": ["The slopes leave out spin–orbit coupling, which can change them.", "The remaining notes are on the crystal's structure and ground state.", "The gap in r²SCAN is typically 20 to 30% too narrow, by our tests."], "caution": "Some of these results are doubtful; see the notes after them.", "values": {"gap_slope_with_pressure_meV_per_GPa": -17.7, "gap_slope_with_log_volume_eV": 0.41, "least_direct_gap_slope_with_log_volume_eV": 0.08, "hydrostatic_bulk_modulus_GPa": 23.1}, "structure": {"cell": {"a": 4.604, "c": 6.828}, "sites": [["Li", "1a", 0, 0, 0], ["Ac", "1b", 0, 0, 0.5], ["Be", "2d", "1/3", "2/3", 0.2409], ["H", "2d", "1/3", "2/3", 0.4626], ["H", "6g", 0.0717, 0.3385, 0.1981]], "relaxed_in": "r²SCAN", "starting_structure": "a calculated one from the Alexandria database"}, "ground_state": {"method": "r²SCAN", "program": "dft", "energy_above_hull_meV_per_atom": 13, "band_gap_eV": 4.17, "band_gap_with_spin_orbit_eV": 4.09, "magnetic_order": "none"}, "notes_on_the_results": {"notes": ["With 2% less and more volume (steps of 0.02 in ln V), and the shape and atoms relaxed, the pressure changes by +0.48 and −0.44 GPa, which is a bulk modulus of 23.1 GPa. Each 1% of volume changes a by 0.35% and c by 0.30%.", "The r²SCAN gap changes by −9 meV when squeezed and by +8 meV when stretched, so dE/d ln V is 0.41 eV and dE/dP is −17.7 meV per GPa.", "The least direct gap changes by −2 meV when squeezed and by +2 meV when stretched, so its dE/d ln V is 0.08 eV and its dE/dP is −3.6 meV per GPa.", "A slope of under 1 eV in the volume is within the method's error, so even its sign is unsure."]}, "run_times": {"this_property": ["r²SCAN relaxation in a fixed cell, 5 runs (12 atoms, 384 k-points): from 7 s (1 step) to 23 s (7 steps) on 16 vCPUs, summing to 61 s.", "r²SCAN single point with band energies, 3 runs (12 atoms, 81 k-points, bands at 40 k-points): 10 to 12 s each on 4 vCPUs (Intel Xeon), summing to 34 s.", "Together these used 19 vCPU-minutes."]}}